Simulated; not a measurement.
{"formula": "Sc4PtZnGa2", "space_group": "R-3m", "property": "orbital make-up of the electronic states", "method": {"name": "r²SCAN, with Löwdin's projections of the states", "program": "our DFT code", "known_error": "In our tests on 61 crystals, our DFT code and VASP agreed within 0.05 eV on a centre and 1 point on a share nine times in ten, but another choice of orbitals often changes a share by 10 to 60% of itself, and typically moves a centre by 0.1 eV, or by 0.3 for an early metal's d and 0.7 for a metal's p."}, "notes": ["Our DFT code projects the states on free atoms' orbitals, made orthogonal by Löwdin's method, and our own script averages over energy, so counts and shares are approximate.", "A shell's centre is the mean energy of the middle 80% of its filled states, over all its element's atoms, and its marks are the means around their 10% and 90% points. Its count includes its share of the bonds, so a formally empty shell has one too.", "In our tests against measurement (in arXiv:1505.05245 and arXiv:2007.11150), r²SCAN put the d states of Zn and Cd 1.6 to 3.2 eV too high.", "Energies are from the Fermi level, and states are counted down to −12 eV, or −17 for Sc 3d, Zn 3d, Ga 4s and Ga 4p. A shell may have gaps between its marks, so its centre is a mean and needn't be a level. Weight in a distant band can pull a mark far out, and the centre too.", "Densities of states are of both spins, and are converged to about 5%, except beside narrow peaks and in dips. Those at the Fermi level are averaged over about 0.1 eV, so beside a steep edge they take in its tail.", "The rest of the states lies in shells that aren't named, such as most elements' outer s, or in no orbital, as between the atoms. Most metals' empty p shells aren't projected on, so their neighbours' counts and shares take in part of that weight.", "The d shell of Sc is wide enough to take in part of the neighbours' states, so its weight in the filled states and at the Fermi level can be too high.", "These states are calculated without spin–orbit coupling, which would split Pt 5d."], "values": {"filled_shells": {"Sc 3d": {"electrons_per_atom": 1.9, "centre_eV": -2.21, "lower_mark_eV": -5.4, "upper_mark_eV": -0.3}, "Pt 5d": {"electrons_per_atom": 9.0, "centre_eV": -3.87, "lower_mark_eV": -4.4, "upper_mark_eV": -2.6}, "Zn 3d": {"electrons_per_atom": 9.9, "centre_eV": -7.52, "lower_mark_eV": -7.7, "upper_mark_eV": -7.3}, "Ga 4s": {"electrons_per_atom": 1.3, "centre_eV": -6.77, "lower_mark_eV": -8.1, "upper_mark_eV": -3.4}, "Ga 4p": {"electrons_per_atom": 2.8, "centre_eV": -2.52, "lower_mark_eV": -5.3, "upper_mark_eV": -0.8}}, "states_at_the_fermi_level_per_eV_per_atom": 0.42, "mean_states_per_eV_per_atom_in_ranges_from_the_fermi_level": {"−1.5 to 0 eV": 0.49, "−0.3 to 0 eV": 0.47, "0 to 0.3 eV": 0.49, "0 to 1.5 eV": 0.99}, "shares_at_the_fermi_level_percent": {"Sc 3d": 65, "Ga 4p": 12, "Pt 5d": 9, "Ga 4s": 2, "the rest": 13}, "states_at_the_fermi_level_per_eV_per_atom_of_its_element": {"Sc 3d": 0.55, "Pt 5d": 0.3, "Zn 3d": 0.008, "Ga 4s": 0.029, "Ga 4p": 0.2}}, "structure": {"cell": {"a": 4.705, "c": 23.015}, "sites": [["Sc", "6c", 0, 0, 0.1223], ["Sc", "6c", 0, 0, 0.3729], ["Pt", "3a", 0, 0, 0], ["Zn", "3b", 0, 0, 0.5], ["Ga", "6c", 0, 0, 0.2461]], "relaxed_in": "r²SCAN", "starting_structure": "a calculated one from the Alexandria database"}, "ground_state": {"method": "r²SCAN", "program": "our DFT code", "energy_above_hull_meV_per_atom": 28, "magnetic_order": "none"}, "notes_on_the_results": {"notes": ["Within 1.5 eV of the Fermi level the density of states, per eV and atom and averaged over about 0.1 eV, is highest (1.44) at +1.00 eV. Within 1.5 eV of the Fermi level it is lowest (0.42) at −0.05 eV."]}, "run_times": {"this_property": ["Our DFT code, r²SCAN single point with density of states (8 atoms, 9×9×9 k-mesh, 16×16×16 k-mesh for the density of states): 22 s on 16 vCPUs (AMD EPYC)."]}}